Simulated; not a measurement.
{"fragment": "CH2CHC", "formula": "C3H3", "face": "θ-CuAl₂(001)", "about": "Part of a network of reactions for the thermal atomic layer deposition of CuAl2 on itself. The slab was cut from the crystal at rev-vdW-DF2's lattice (a = 6.044, c = 4.870 Å), and is 7.1 Å thick, with its lowest 55% of atoms held and Al outermost. In rev-vdW-DF2 it had the lowest surface energy of 29 endings of 9 low-index faces that aren't polar, each in its smallest cell, at chemical potentials midway between those of the film's equilibria with its two neighbouring solids. In rev-vdW-DF2's tests of this slab with Cl, CO and an adatom, a finer k-mesh than the energies' moved an energy of adsorption by up to 0.07 eV (5.8%), a wider cell (where the site was the same) by 0.02 eV (1.8%), and more held layers by 0.10 eV (8.0%), where the percentages are of those energies' mean size. The film is taken to be this form of the crystal, though it may grow in another, or be amorphous.", "method": "Plane-wave PAW DFT. rev-vdW-DF2 made the structures and vibrations, from starts that learned potentials proposed, and r²SCAN+rVV10, optB88-vdW and RPBE are single points on those structures. optB88-vdW is close kin to rev-vdW-DF2, so their agreement shows little, and RPBE has no dispersion, so it binds large fragments too weakly. A star marks what is adsorbed. Each fragment is alone in its cell on a clean face, where a film that grows is crowded and rough. Energies are electronic, with no zero-point energy unless they say so. The slab is Al64Cu24, with its lowest 48 atoms held, in a cell of 1.46 nm² by 25 Å, with a dipole correction. Its k-mesh is 3×3 for structures and 3×3 for energies, which are extrapolated from a Gaussian smearing of 0.2 eV. Each energy had a search for lower electronic states. rev-vdW-DF2's also tested for a magnet, and the other methods have spin only where it found one. Free molecules and solids were relaxed in rev-vdW-DF2 too, in cells and meshes of their own, and each method has one cutoff for them and the slab. Atoms count as bonded within 1.22 times the sum of their covalent radii plus 0.1 Å, and hollows of different stacking aren't told apart. Wavenumbers are with the slab held still, so by the reduced mass the stretch of a bond to one of its atoms is too low, by up to about half where that atom is much the lighter.", "search": "The learned potential PET-MAD relaxed 112 starts, which were made by docking it at random sites. It then tried 64 changes to the lowest. Another learned potential relaxed 144 more starts. DFT relaxed 2 of the proposed structures.", "known_errors": ["Against 9 binding energies of H, O and small molecules on Ru, Rh and Ir, derived from measurements, the mean absolute error was 0.33 eV (29% of the mean size) in rev-vdW-DF2, 0.49 (43%) in r²SCAN+rVV10, 0.33 (29%) in optB88-vdW and 0.29 (25%) in RPBE. In rev-vdW-DF2, all of them were too strong. RPBE's error is mostly that of NH₃ and two alkanes, which it binds too weakly or not at all. In rev-vdW-DF2, 7 differences between them of over 0.2 eV (0.61 on average) were 25% off, and 100% had the right sign. So rev-vdW-DF2 missed our pass mark (0.2 eV and 25%, with differences under 50% off and 85% right in sign). Trends between faces are barely tested. No measured case had a halogen, a precursor or a large ligand, or was on Mo or a compound.", "A random 75 early fragments were searched again, about three times as hard and from another seed. In rev-vdW-DF2 that found a state over 0.1 eV lower (3% of a mean formation energy) in 6 of them, by at most 0.8 eV. The larger ones among them had had about 50 to 65 starts on PET-MAD, where later ones have 112."], "first_starts_that_became_something_else_on_PET-MAD": {"cyclo[CCH2CH]*": 1}, "formation_energy_eV": {"reaction": "3 CH4(g) → CH2CHC* + 4.5 H2(g)", "rev-vdW-DF2": 3.03, "r²SCAN+rVV10": 3.42, "optB88-vdW": 2.89, "RPBE": 3.81, "range": "0.92 eV, 28% of their mean size (0.53 eV without RPBE)", "signs": "agree"}, "in_rev-vdW-DF2": {"bonded": "C to 3 Al; C to 1 Al (×2)", "bonds_to_the_slab_Å": {"C1–Al(s)": [2.0, 2.04, 2.1], "C2–Al(s)": [2.42], "C4–Al(s)": [2.1]}, "own_bonds_Å": {"C1–C2": 1.4, "C2–H3": 1.11, "C2–C4": 1.47, "C4–H5": 1.1, "C4–H6": 1.1}, "bader_charge_e": -2.35, "bader_charges_e": {"C1": -1.72, "C2": -0.12, "H3": 0.02, "C4": -0.55, "H5": 0.01, "H6": 0.01}, "work_function_eV": {"clean": 4.06, "with_it": 4.0}, "largest_move_of_a_slab_atom_Å": 0.69, "poses_and_their_eV_above_it_on_the_structures_mesh": [["C to 3 Al; C to 1 Al (×2)", 0.0], ["C to 3 Al", 0.26]], "structure_Å": "C1 0.00 0.00 1.27; C2 -0.22 -1.10 2.11; H3 0.62 -1.56 2.65; C4 -1.53 -1.75 2.28; H5 -1.52 -2.57 3.00; H6 -2.33 -1.03 2.52; Al(s) 0.68 -1.42 -0.12; Al(s) 1.41 1.22 0.42; Al(s) -1.47 0.72 0.12; Al(s) -2.20 -2.45 0.42"}, "run_times": ["a search for a fragment's poses with the learned potential PET-MAD (94 atoms): 568 s on 16 vCPUs (AMD EPYC).", "relaxations with a learned potential, and not DFT (94 atoms): 30 s on one shared H100.", "rev-vdW-DF2 relaxation of a slab, 3 runs (88 to 94 atoms): 45 to 140 s each on 16 vCPUs (AMD EPYC).", "rev-vdW-DF2 single point on a slab, with a search for lower electronic states, 3 runs (88 to 94 atoms): 29 to 243 s each on 16 vCPUs (AMD EPYC).", "r²SCAN+rVV10 single point on a slab, with a search for lower electronic states, 2 runs (88 to 94 atoms): 112 to 192 s each on 16 vCPUs (AMD EPYC).", "optB88-vdW single point on a slab, with a search for lower electronic states, 2 runs (88 to 94 atoms): 32 to 47 s each on 16 vCPUs (AMD EPYC).", "RPBE single point on a slab, with a search for lower electronic states, 2 runs (88 to 94 atoms): 34 to 58 s each on 16 vCPUs (AMD EPYC).", "rev-vdW-DF2 force constants of an adsorbate by finite differences in the DFT code (94 atoms): 2,466 s on 16 vCPUs (Intel Xeon)."]}